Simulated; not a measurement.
{"formula": "Ti2Pt3Cu2", "space_group": "C2/m", "property": "Bader charges", "method": {"name": "r²SCAN, with Bader's analysis of the density", "program": "our DFT code", "known_error": "In our tests on over 100 crystals, our DFT code's and VASP's mean charges of an element differed by 0.01 e in the median, and by about 0.3 e at most, in perchlorates, where our DFT code's match a calculation with all the electrons."}, "notes": ["Sites are numbered by element in the order of the structure's list, and are given only where an element's atoms differ by 0.05 e or more.", "A Bader charge is not an oxidation state: in a salt it's usually smaller, and in an alloy it also counts how the atoms share the space.", "Our own script averages the atoms' charges, and gives any maximum of the density on a bond between two like atoms of a non-metal or metalloid to those atoms.", "Electrons between the atoms, as in an electride, count as an atom's unless the density has a maximum there.", "The values leave out spin–orbit coupling."], "values": {"mean_charges_e": {"Ti": 1.61, "Pt": -1.07, "Cu": 0.0}, "charges_of_unlike_sites_e": {"Pt1": -1.03, "Pt2": -1.1}, "mean_basin_volumes_Å3": {"Ti": 9.0, "Pt": 19.6, "Cu": 12.0}}, "structure": {"cell": {"a": 8.294, "b": 4.003, "c": 6.169, "beta": 101.07}, "sites": [["Ti", "4i", 0.2987, 0, 0.8308], ["Pt", "2a", 0, 0, 0], ["Pt", "4i", 0.4037, 0, 0.272], ["Cu", "4i", 0.1317, 0, 0.4328]], "relaxed_in": "r²SCAN", "starting_structure": "a calculated one from the Alexandria database"}, "ground_state": {"method": "r²SCAN", "program": "our DFT code", "energy_above_hull_meV_per_atom": 73, "magnetic_order": "none"}, "run_times": {"this_property": ["Our DFT code, r²SCAN single point with Bader charges (7 atoms, 972 k-points): 18 s on 16 vCPUs (AMD EPYC)."]}}